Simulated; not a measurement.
{"formula": "Rb2PuSnSe4", "space_group": "P2/m", "property": "magnetic ground state among collinear orders", "method": {"name": "r²SCAN+rVV10", "program": "dft", "known_error": "On compounds of Ce, Yb and the actinides in our tests, it told rightly whether a magnet has a net moment or is an antiferromagnet in 29 of 41, and gave moments to 30 of 43 that have no magnetic order."}, "notes": ["The moments are spins alone, and a site's is that within a sphere whose radius is about 0.4 of its atom's shortest bond.", "A label such as Se2 counts that element's sites, in the structure's order.", "The values with spin–orbit coupling rest on a further run, with no atom moved and the spins started along c. All the others leave it out. A small change in an actinide's spin doesn't show that the coupling matters little.", "A partly filled 5f shell has several states in r²SCAN, and a calculation can end in one that is up to 0.1 eV per atom above the lowest, with another gap and another ranking of the magnetic orders.", "The moments on plutonium are the spins alone, without the orbital moment, which opposes the spin and is usually as large or larger. The real moments on plutonium, and their order, may be quite different, or they may vanish. With five 5f electrons plutonium's real moment is about 1 μB at most, and with six it is zero, so a larger spin here doesn't mean a larger real moment.", "The fillings of the 5f orbitals in these states weren't compared, so some of the difference between them may not be a coupling of the spins.", "r²SCAN puts the filled 5f levels of plutonium too high and the empty ones too low, so the real gap may be much wider than r²SCAN's.", "The ground state's two gaps alone don't show whether spin–orbit coupling has inverted the bands.", "With spin–orbit coupling a gap in r²SCAN+rVV10 is usually too narrow, unless the bands are inverted, so it needn't be nearer the real one than the gap without."], "caution": "Some of these results are doubtful; see the notes after them.", "values": {"magnetic_order": "antiferromagnetic", "kind_of_order_is_decided_in_this_method": true, "net_moment_μB_per_formula_unit": 0.0, "site_moments_μB": {"Pu": [4.47, -4.47], "Se2": [0.1, -0.1]}, "with_spin_orbit": {"sizes_of_spin_moments_μB": {"Pu": 4.23}}, "without_it_on_the_same_k_points": {"sizes_of_spin_moments_μB": {"Pu": 4.47}}, "list_of_orders": [{"order": "the ground state's order (spins opposed in all of the Pu–Pu pairs at 4.29 Å, all at 7.49 Å and all at 8.15 Å)", "energy_meV_per_magnetic_atom": -28}, {"order": "spins opposed in all of the Pu–Pu pairs at 4.29 Å, all at 7.49 Å and none at 8.15 Å", "energy_meV_per_magnetic_atom": -27}, {"order": "spins opposed in none of the Pu–Pu pairs at 4.29 Å, all at 7.49 Å and none at 8.15 Å", "energy_meV_per_magnetic_atom": -25}, {"order": "spins opposed in none of the Pu–Pu pairs at 4.29 Å, all at 7.49 Å and all at 8.15 Å", "energy_meV_per_magnetic_atom": -25}, {"order": "parallel spins", "energy_meV_per_magnetic_atom": 0}]}, "structure": {"cell": {"a": 7.482, "b": 4.283, "c": 8.154, "beta": 107.27}, "sites": [["Rb", "1a", 0, 0, 0], ["Rb", "1e", 0.5, 0.5, 0], ["Pu", "1f", 0, 0.5, 0.5], ["Sn", "1g", 0.5, 0, 0.5], ["Se", "2m", 0.2256, 0, 0.696], ["Se", "2n", 0.2558, 0.5, 0.3039]], "relaxed_in": "r²SCAN+rVV10", "starting_structure": "a calculated one from the Alexandria database"}, "ground_state": {"method": "r²SCAN+rVV10", "program": "dft", "energy_above_hull_meV_per_atom": 45}, "notes_on_the_results": {"notes": ["By their coarse meshes of k-points, the list's energies can be several meV off.", "Spins are opposed in all of the Pu–Pu pairs at 4.28 Å. The spins form alternating (1 1 −1) layers, 3.5 Å apart.", "This is the lowest state found from eight collinear starts. The list's distances and energies, per Pu, are from rougher runs with fewer k-points, on the structure relaxed from parallel spins. With the two compared states relaxed and with the full k-points, this state lies 30 meV per Pu below parallel spins. The list leaves out further states, from −15.7 up.", "A run with spin–orbit coupling can settle in several states, so it was started both afresh and from the saved density of a run without the coupling. The start from the density gives the values with the coupling, since it ended 21 meV per Pu atom below the fresh start, which had a gap of 0.17 eV. These starts can't rule out a still lower state. Each run that read the density was on the DFT code, and its time includes a repeat of the run that saved it."]}}